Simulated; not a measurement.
{"material": "amorphous B₀.₅Hf₀.₅O₁.₀₇N₀.₄₆ on GaN", "family": "amorphous insulators on GaN and silicon carbide", "design": {"channel": "GaN", "host": "Hf", "guest": "B", "share": 0.5, "nitrogen": 0.3}, "what": "one periodic stack of amorphous B₀.₅Hf₀.₅O₁.₀₇N₀.₄₆ and GaN(0001), with two interfaces", "formula": "Ga120Hf24B24H18N144O57", "method": "Quenched from the melt with the learned potential PET-MAD, and partly relaxed in r²SCAN with the channel's inner planes held. The barriers use this stack's line-up, HSE06 edges for the channel, and dielectric-dependent PBE0 edges for the vibrating glass. The channel is two mirrored halves, whose backs are capped with hydrogen and face each other across a gap.", "check_against_measurements": {"summary": "Barriers for holes were compared with 18 photoemission values from three groups, mostly of simple oxides on GaN. A change of insulator within one group's values was 0.63 eV off, against 1.03 eV for predicting no change, but among the metal oxides alone it was hardly better than predicting no change. Barriers for electrons failed the same check (1.6 eV off, no better than no change), and oxynitrides, the interface's own dipole and the other properties are unchecked.", "properties": {"barrier for holes": {"bar": "missed, with an error in a change of 0.63 eV, where 0.5 was allowed and predicting no change gives 1.03", "least_change_taken_as_resolved": "0.65 eV"}}, "failed": {"barrier for electrons": "an error in a change of 1.63 eV, against a bar of 0.50 and 1.60 for predicting no change"}}, "known_limit": "Against 12 measured cases on GaN and SiC, ten of this method's conduction edges were within about 0.8 eV, as often high as low. MgO's was about 3 eV too low, and that of an oxide of Al and Ti 1.5 eV too high. So a change in the barrier for electrons between insulators was no better than predicting none.", "caveats": ["By our own rule, a cell is partly crystallised if its cations' strongest Bragg peak is over half a perfect crystal's. Glassy ones have 0.15 to 0.4 of it, and some lie between.", "The hybrid's gaps of these glasses can miss those of real films by about 2 eV either way. Silica's is 9.9 eV against a measured 8.9 (Afanas'ev and Stesmans, 2000), and MgO's barriers on GaN are 2.3 eV for holes and 0.1 for electrons, against a measured 1.2 and 2.8 (Supardan and colleagues, 2019)."], "against_photoemission": "This very pair wasn't compared. In the check's HfO₂ on GaN, the barrier for holes is 0.31 eV above the median of 2 series of measurements (whose values span 1.3 eV). Nitrogen moves the valence edge, and this design may miss by another amount.", "quench_ps": 13.8, "partly_crystallised": false, "strongest_bragg_peak_of_the_cations": 0.16, "barriers_ev": {"electrons": 2.088, "holes": 0.104}, "r2scan_gap_at_one_k_point_ev": 1.572, "largest_force_left_ev_angstrom": 0.114, "structure_from_learned_potential": {"lattice_angstrom": [[9.567, 5.524, 0.0], [-9.567, 5.524, 0.0], [0.0, 0.0, 46.727]], "sites_fractional": [["Ga", 0.0078, 0.5056, 0.5959], ["Ga", 0.1641, 0.8348, 0.5996], ["Ga", 0.0037, 0.0026, 0.603], ["Ga", 0.1637, 0.3346, 0.5977], ["Ga", 0.3418, 0.6801, 0.5991], ["Ga", 0.3327, 0.1691, 0.6002], ["Ga", 0.4951, 0.4961, 0.6018], ["Ga", 0.6827, 0.8454, 0.6024], ["Ga", 0.503, 0.0028, 0.5985], ["Ga", 0.6684, 0.3321, 0.6009], ["Ga", 0.8224, 0.6622, 0.6013], ["Ga", 0.8359, 0.1696, 0.5962], ["N", 0.1734, 0.6752, 0.5854], ["N", 0.3321, 0.0014, 0.5871], ["N", 0.1675, 0.1671, 0.5865], ["N", 0.3344, 0.5064, 0.5876], ["N", 0.5121, 0.839, 0.5864], ["N", 0.5014, 0.3339, 0.5871], ["N", 0.6609, 0.6662, 0.5876], ["N", 0.8446, 0.0072, 0.5854], ["N", 0.6675, 0.1689, 0.5854], ["N", 0.8344, 0.5028, 0.5874], ["N", 0.9928, 0.8307, 0.5887], ["N", 0.0014, 0.3376, 0.5838], ["Ga", 0.1684, 0.6685, 0.5438], ["Ga", 0.3332, 0.0004, 0.5448], ["Ga", 0.166, 0.1655, 0.5448], ["Ga", 0.3343, 0.5013, 0.545], ["Ga", 0.5027, 0.8341, 0.5448], ["Ga", 0.5001, 0.3335, 0.5451], ["Ga", 0.6655, 0.667, 0.5455], ["Ga", 0.8349, 1.0, 0.5444], ["Ga", 0.6666, 0.1671, 0.544], ["Ga", 0.8325, 0.5004, 0.5448], ["Ga", 0.9982, 0.8333, 0.5456], ["Ga", 0.0003, 0.3334, 0.543], ["N", 0.0, 0.5, 0.5312], ["N", 0.1667, 0.8333, 0.5312], ["N", 0.0, 0.0, 0.5312], ["N", 0.1667, 0.3333, 0.5312], ["N", 0.3333, 0.6667, 0.5312], ["N", 0.3333, 0.1667, 0.5312], ["N", 0.5, 0.5, 0.5312], ["N", 0.6667, 0.8333, 0.5312], ["N", 0.5, 0.0, 0.5312], ["N", 0.6667, 0.3333, 0.5312], ["N", 0.8333, 0.6667, 0.5312], ["N", 0.8333, 0.1667, 0.5312], ["Ga", 0.0, 0.5, 0.4893], ["Ga", 0.1667, 0.8333, 0.4893], ["Ga", 0.0, 0.0, 0.4893], ["Ga", 0.1667, 0.3333, 0.4893], ["Ga", 0.3333, 0.6667, 0.4893], ["Ga", 0.3333, 0.1667, 0.4893], ["Ga", 0.5, 0.5, 0.4893], ["Ga", 0.6667, 0.8333, 0.4893], ["Ga", 0.5, 0.0, 0.4893], ["Ga", 0.6667, 0.3333, 0.4893], ["Ga", 0.8333, 0.6667, 0.4893], ["Ga", 0.8333, 0.1667, 0.4893], ["N", 0.1667, 0.6667, 0.4756], ["N", 0.3333, 1.0, 0.4756], ["N", 0.1667, 0.1667, 0.4756], ["N", 0.3333, 0.5, 0.4756], ["N", 0.5, 0.8333, 0.4756], ["N", 0.5, 0.3333, 0.4756], ["N", 0.6667, 0.6667, 0.4756], ["N", 0.8333, 1.0, 0.4756], ["N", 0.6667, 0.1667, 0.4756], ["N", 0.8333, 0.5, 0.4756], ["N", 0.0, 0.8333, 0.4756], ["N", 1.0, 0.3333, 0.4756], ["Ga", 0.1667, 0.6667, 0.4337], ["Ga", 0.3333, 1.0, 0.4337], ["Ga", 0.1667, 0.1667, 0.4337], ["Ga", 0.3333, 0.5, 0.4337], ["Ga", 0.5, 0.8333, 0.4337], ["Ga", 0.5, 0.3333, 0.4337], ["Ga", 0.6667, 0.6667, 0.4337], ["Ga", 0.8333, 1.0, 0.4337], ["Ga", 0.6667, 0.1667, 0.4337], ["Ga", 0.8333, 0.5, 0.4337], ["Ga", 0.0, 0.8333, 0.4337], ["Ga", 1.0, 0.3333, 0.4337], ["N", 0.0, 0.5, 0.42], ["N", 0.1667, 0.8333, 0.42], ["N", 0.0, 0.0, 0.42], ["N", 0.1667, 0.3333, 0.42], ["N", 0.3333, 0.6667, 0.42], ["N", 0.3333, 0.1667, 0.42], ["N", 0.5, 0.5, 0.42], ["N", 0.6667, 0.8333, 0.42], ["N", 0.5, 0.0, 0.42], ["N", 0.6667, 0.3333, 0.42], ["N", 0.8333, 0.6667, 0.42], ["N", 0.8333, 0.1667, 0.42], ["Ga", 0.0, 0.5, 0.3781], ["Ga", 0.1667, 0.8333, 0.3781], ["Ga", 0.0, 0.0, 0.3781], ["Ga", 0.1667, 0.3333, 0.3781], ["Ga", 0.3333, 0.6667, 0.3781], ["Ga", 0.3333, 0.1667, 0.3781], ["Ga", 0.5, 0.5, 0.3781], ["Ga", 0.6667, 0.8333, 0.3781], ["Ga", 0.5, 0.0, 0.3781], ["Ga", 0.6667, 0.3333, 0.3781], ["Ga", 0.8333, 0.6667, 0.3781], ["Ga", 0.8333, 0.1667, 0.3781], ["N", 0.1667, 0.6667, 0.3644], ["N", 0.3333, 1.0, 0.3644], ["N", 0.1667, 0.1667, 0.3644], ["N", 0.3333, 0.5, 0.3644], ["N", 0.5, 0.8333, 0.3644], ["N", 0.5, 0.3333, 0.3644], ["N", 0.6667, 0.6667, 0.3644], ["N", 0.8333, 1.0, 0.3644], ["N", 0.6667, 0.1667, 0.3644], ["N", 0.8333, 0.5, 0.3644], ["N", 0.0, 0.8333, 0.3644], ["N", 1.0, 0.3333, 0.3644], ["H", 0.3333, 1.0, 0.3426], ["H", 0.1667, 0.1667, 0.3426], ["H", 0.3333, 0.5, 0.3426], ["H", 0.5, 0.8333, 0.3426], ["H", 0.6667, 0.6667, 0.3426], ["H", 0.6667, 0.1667, 0.3426], ["H", 0.8333, 0.5, 0.3426], ["H", 0.0, 0.8333, 0.3426], ["H", 1.0, 0.3333, 0.3426], ["Ga", 0.9847, 0.4988, 0.0022], ["Ga", 0.1641, 0.8295, 0.9982], ["Ga", 0.9951, 0.9959, 0.0006], ["Ga", 0.1541, 0.3251, 0.9997], ["Ga", 0.323, 0.6601, 0.0], ["Ga", 0.3368, 0.1647, 0.9952], ["Ga", 0.4936, 0.4947, 0.0017], ["Ga", 0.6672, 0.827, 0.001], ["Ga", 0.4995, 0.9984, 0.0055], ["Ga", 0.6416, 0.3185, 0.0011], ["Ga", 0.8213, 0.6594, 0.0011], ["Ga", 0.8177, 0.1557, 0.9994], ["N", 0.1589, 0.6627, 0.0141], ["N", 0.33, 0.9973, 0.0122], ["N", 0.1665, 0.1649, 0.0122], ["N", 0.323, 0.494, 0.0132], ["N", 0.4955, 0.8277, 0.0122], ["N", 0.4853, 0.329, 0.016], ["N", 0.6574, 0.6591, 0.0159], ["N", 0.8296, 0.9977, 0.0143], ["N", 0.6603, 0.1651, 0.0159], ["N", 0.8139, 0.4875, 0.0143], ["N", 0.9976, 0.8283, 0.013], ["N", 0.9875, 0.3282, 0.0117], ["Ga", 0.1661, 0.667, 0.0557], ["Ga", 0.3314, 0.0007, 0.0553], ["Ga", 0.1682, 0.167, 0.0545], ["Ga", 0.3322, 0.4987, 0.0554], ["Ga", 0.4998, 0.8315, 0.0558], ["Ga", 0.4979, 0.3326, 0.0564], ["Ga", 0.6657, 0.6652, 0.0565], ["Ga", 0.8335, 0.0001, 0.0557], ["Ga", 0.6674, 0.168, 0.057], ["Ga", 0.83, 0.4983, 0.0559], ["Ga", 0.0002, 0.8329, 0.0551], ["Ga", 0.9986, 0.3324, 0.0551], ["N", 0.0, 0.5, 0.0693], ["N", 0.1667, 0.8333, 0.0693], ["N", 0.0, 0.0, 0.0693], ["N", 0.1667, 0.3333, 0.0693], ["N", 0.3333, 0.6667, 0.0693], ["N", 0.3333, 0.1667, 0.0693], ["N", 0.5, 0.5, 0.0693], ["N", 0.6667, 0.8333, 0.0693], ["N", 0.5, 0.0, 0.0693], ["N", 0.6667, 0.3333, 0.0693], ["N", 0.8333, 0.6667, 0.0693], ["N", 0.8333, 0.1667, 0.0693], ["Ga", 0.0, 0.5, 0.1112], ["Ga", 0.1667, 0.8333, 0.1112], ["Ga", 0.0, 0.0, 0.1112], ["Ga", 0.1667, 0.3333, 0.1112], ["Ga", 0.3333, 0.6667, 0.1112], ["Ga", 0.3333, 0.1667, 0.1112], ["Ga", 0.5, 0.5, 0.1112], ["Ga", 0.6667, 0.8333, 0.1112], ["Ga", 0.5, 0.0, 0.1112], ["Ga", 0.6667, 0.3333, 0.1112], ["Ga", 0.8333, 0.6667, 0.1112], ["Ga", 0.8333, 0.1667, 0.1112], ["N", 0.1667, 0.6667, 0.1249], ["N", 0.3333, 1.0, 0.1249], ["N", 0.1667, 0.1667, 0.1249], ["N", 0.3333, 0.5, 0.1249], ["N", 0.5, 0.8333, 0.1249], ["N", 0.5, 0.3333, 0.1249], ["N", 0.6667, 0.6667, 0.1249], ["N", 0.8333, 1.0, 0.1249], ["N", 0.6667, 0.1667, 0.1249], ["N", 0.8333, 0.5, 0.1249], ["N", 0.0, 0.8333, 0.1249], ["N", 1.0, 0.3333, 0.1249], ["Ga", 0.1667, 0.6667, 0.1667], ["Ga", 0.3333, 1.0, 0.1667], ["Ga", 0.1667, 0.1667, 0.1667], ["Ga", 0.3333, 0.5, 0.1667], ["Ga", 0.5, 0.8333, 0.1667], ["Ga", 0.5, 0.3333, 0.1667], ["Ga", 0.6667, 0.6667, 0.1667], ["Ga", 0.8333, 1.0, 0.1667], ["Ga", 0.6667, 0.1667, 0.1667], ["Ga", 0.8333, 0.5, 0.1667], ["Ga", 0.0, 0.8333, 0.1667], ["Ga", 1.0, 0.3333, 0.1667], ["N", 0.0, 0.5, 0.1804], ["N", 0.1667, 0.8333, 0.1804], ["N", 0.0, 0.0, 0.1804], ["N", 0.1667, 0.3333, 0.1804], ["N", 0.3333, 0.6667, 0.1804], ["N", 0.3333, 0.1667, 0.1804], ["N", 0.5, 0.5, 0.1804], ["N", 0.6667, 0.8333, 0.1804], ["N", 0.5, 0.0, 0.1804], ["N", 0.6667, 0.3333, 0.1804], ["N", 0.8333, 0.6667, 0.1804], ["N", 0.8333, 0.1667, 0.1804], ["Ga", 0.0, 0.5, 0.2223], ["Ga", 0.1667, 0.8333, 0.2223], ["Ga", 0.0, 0.0, 0.2223], ["Ga", 0.1667, 0.3333, 0.2223], ["Ga", 0.3333, 0.6667, 0.2223], ["Ga", 0.3333, 0.1667, 0.2223], ["Ga", 0.5, 0.5, 0.2223], ["Ga", 0.6667, 0.8333, 0.2223], ["Ga", 0.5, 0.0, 0.2223], ["Ga", 0.6667, 0.3333, 0.2223], ["Ga", 0.8333, 0.6667, 0.2223], ["Ga", 0.8333, 0.1667, 0.2223], ["N", 0.1667, 0.6667, 0.236], ["N", 0.3333, 1.0, 0.236], ["N", 0.1667, 0.1667, 0.236], ["N", 0.3333, 0.5, 0.236], ["N", 0.5, 0.8333, 0.236], ["N", 0.5, 0.3333, 0.236], ["N", 0.6667, 0.6667, 0.236], ["N", 0.8333, 1.0, 0.236], ["N", 0.6667, 0.1667, 0.236], ["N", 0.8333, 0.5, 0.236], ["N", 0.0, 0.8333, 0.236], ["N", 1.0, 0.3333, 0.236], ["H", 0.3333, 1.0, 0.2579], ["H", 0.1667, 0.1667, 0.2579], ["H", 0.3333, 0.5, 0.2579], ["H", 0.5, 0.8333, 0.2579], ["H", 0.6667, 0.6667, 0.2579], ["H", 0.6667, 0.1667, 0.2579], ["H", 0.8333, 0.5, 0.2579], ["H", 0.0, 0.8333, 0.2579], ["H", 1.0, 0.3333, 0.2579], ["O", 0.4159, 0.4658, 0.7026], ["O", 0.4956, 0.9683, 0.9235], ["N", 0.5906, 0.9882, 0.8395], ["O", 0.1285, 0.4537, 0.9211], ["B", 0.9072, 0.6209, 0.9483], ["O", 0.1526, 0.33, 0.6364], ["O", 0.239, 0.0839, 0.9568], ["N", 0.8157, 0.662, 0.961], ["N", 0.486, 0.4765, 0.6443], ["O", 0.9689, 0.9646, 0.828], ["O", 0.2908, 0.7789, 0.9079], ["Hf", 0.2839, 0.3172, 0.7762], ["B", 0.9512, 0.8939, 0.804], ["O", 0.4181, 0.3477, 0.8597], ["B", 0.4765, 0.9018, 0.8178], ["N", 0.9936, 0.3603, 0.7407], ["B", 0.4346, 0.8568, 0.9045], ["Hf", 0.3939, 0.6692, 0.7699], ["O", 0.9095, 0.5504, 0.7699], ["B", 0.1215, 0.2403, 0.842], ["O", 0.7796, 0.6503, 0.7268], ["B", 0.4162, 0.1702, 0.7512], ["N", 0.7659, 0.9572, 0.689], ["O", 0.3754, 0.9359, 0.812], ["B", 0.6114, 0.6385, 0.9109], ["O", 0.4146, 0.1144, 0.6865], ["O", 0.6632, 0.5616, 0.7747], ["O", 0.0378, 0.5123, 0.6353], ["O", 0.4848, 0.6297, 0.9124], ["N", 0.7634, 0.2563, 0.8305], ["N", 0.6786, 0.3189, 0.6415], ["O", 0.7502, 0.62, 0.6422], ["O", 0.5077, 0.9919, 0.6375], ["O", 0.1068, 0.0978, 0.9181], ["O", 0.9514, 0.6846, 0.8573], ["O", 0.6873, 0.7973, 0.964], ["N", 0.1508, 0.0459, 0.7095], ["B", 0.0585, 0.3248, 0.935], ["Hf", 0.7101, 0.1445, 0.9249], ["Hf", 0.3411, 0.4912, 0.9379], ["N", 0.189, 0.2529, 0.8169], ["Hf", 0.8679, 0.3646, 0.6574], ["O", 0.2471, 0.1054, 0.791], ["O", 0.8556, 0.8571, 0.7835], ["B", 0.1113, 0.0671, 0.9466], ["N", 0.2231, 0.466, 0.7632], ["O", 0.444, 0.5172, 0.7893], ["O", 0.1374, 0.229, 0.6879], ["Hf", 0.0555, 0.5077, 0.7772], ["Hf", 0.3015, 0.977, 0.9251], ["O", 0.8628, 0.2001, 0.6354], ["O", 0.1369, 0.3198, 0.9581], ["O", 0.9697, 0.5505, 0.964], ["O", 0.3968, 0.7766, 0.7322], ["Hf", 0.5196, 0.2968, 0.6643], ["Hf", 0.1423, 0.6413, 0.9352], ["B", 0.5134, 0.44, 0.8443], ["B", 0.4623, 0.8707, 0.6511], ["B", 0.5764, 0.5387, 0.798], ["B", 0.1199, 0.3524, 0.7455], ["Hf", 0.4236, 0.9626, 0.7124], ["N", 0.6396, 0.6964, 0.6757], ["O", 0.2405, 0.8453, 0.6895], ["O", 0.0439, 0.832, 0.8018], ["B", 0.8965, 0.3484, 0.8245], ["N", 0.4248, 0.1644, 0.9075], ["N", 0.9678, 0.6517, 0.9201], ["O", 0.6277, 0.5212, 0.9021], ["B", 0.9355, 0.3057, 0.7156], ["O", 0.2608, 0.5695, 0.6821], ["N", 0.7341, 0.0456, 0.8866], ["O", 0.7045, 0.3172, 0.9225], ["N", 0.5097, 0.8663, 0.6798], ["B", 0.6168, 0.5974, 0.653], ["B", 0.2243, 0.1406, 0.818], ["B", 0.6139, 0.9589, 0.8697], ["O", 0.6429, 0.4385, 0.6951], ["O", 0.2435, 0.0849, 0.8423], ["Hf", 0.0649, 0.885, 0.8533], ["O", 0.2195, 0.7108, 0.7765], ["Hf", 0.8233, 0.6407, 0.6857], ["O", 0.2044, 0.8243, 0.9589], ["O", 0.2935, 0.6263, 0.9608], ["N", 0.6082, 0.5273, 0.8265], ["O", 0.9519, 0.5615, 0.6805], ["Hf", 0.2789, 0.4055, 0.668], ["O", 0.9922, 0.8255, 0.6935], ["N", 0.3838, 0.0364, 0.7504], ["O", 0.3329, 0.1713, 0.641], ["O", 0.1464, 0.8251, 0.6398], ["O", 0.7314, 0.108, 0.9644], ["N", 0.0244, 0.4276, 0.8159], ["Hf", 0.238, 0.9054, 0.7817], ["Hf", 0.8411, 0.6684, 0.8923], ["Hf", 0.4587, 0.6785, 0.7023], ["N", 0.4447, 0.302, 0.7522], ["Hf", 0.5701, 0.4951, 0.7324], ["O", 0.5197, 0.233, 0.9685], ["B", 0.0665, 0.9041, 0.7181], ["O", 0.9364, 0.2171, 0.9244], ["N", 0.0768, 0.2016, 0.8681], ["B", 0.648, 0.9742, 0.6938], ["Hf", 0.2778, 0.1864, 0.8858], ["O", 0.0483, 0.0254, 0.6437], ["N", 0.1483, 0.2406, 0.7405], ["O", 0.0625, 0.8442, 0.744], ["O", 0.9923, 0.0095, 0.9616], ["B", 0.7198, 0.8455, 0.6667], ["B", 0.7529, 0.7431, 0.9486], ["Hf", 0.1596, 0.6754, 0.6639], ["Hf", 0.873, 0.702, 0.7652], ["N", 0.9006, 0.26, 0.6893], ["B", 0.6796, 0.1264, 0.8351], ["O", 0.4751, 0.4635, 0.9619], ["O", 0.5324, 0.6565, 0.7404], ["Hf", 0.5347, 0.337, 0.9306], ["O", 0.1914, 0.9532, 0.8895], ["N", 0.7448, 0.7557, 0.9178], ["O", 0.4842, 0.8023, 0.8022], ["O", 0.3514, 0.7422, 0.6389], ["N", 0.7614, 0.9007, 0.6391], ["O", 0.6327, 0.0619, 0.7117], ["B", 0.1454, 0.17, 0.7148], ["O", 0.3428, 0.3432, 0.9146], ["Hf", 0.9259, 0.0591, 0.8943], ["Hf", 0.201, 0.0014, 0.6679], ["Hf", 0.9231, 0.0978, 0.6624], ["O", 0.9252, 0.8836, 0.8804], ["O", 0.4937, 0.8439, 0.8804]]}, "structure_after_r2scan": {"lattice_angstrom": [[9.567, 5.524, 0.0], [-9.567, 5.524, 0.0], [0.0, 0.0, 46.727]], "sites_fractional": [["Ga", 0.011, 0.506, 0.5961], ["Ga", 0.1665, 0.8345, 0.6001], ["Ga", 0.0001, 0.9976, 0.6043], ["Ga", 0.1646, 0.3329, 0.5988], ["Ga", 0.3447, 0.6798, 0.5992], ["Ga", 0.3342, 0.1692, 0.6006], ["Ga", 0.4987, 0.4965, 0.602], ["Ga", 0.6879, 0.8459, 0.6021], ["Ga", 0.5046, 0.002, 0.5986], ["Ga", 0.6711, 0.3318, 0.6011], ["Ga", 0.8254, 0.662, 0.6014], ["Ga", 0.8375, 0.1691, 0.5967], ["N", 0.1765, 0.6757, 0.5854], ["N", 0.334, 0.0015, 0.5871], ["N", 0.1673, 0.1652, 0.587], ["N", 0.3356, 0.5048, 0.588], ["N", 0.5146, 0.8388, 0.5863], ["N", 0.5036, 0.3336, 0.5872], ["N", 0.6637, 0.6655, 0.5873], ["N", 0.8468, 0.009, 0.5848], ["N", 0.6693, 0.1681, 0.5855], ["N", 0.8375, 0.5025, 0.5872], ["N", 0.9954, 0.8302, 0.5886], ["N", 0.0038, 0.3374, 0.5841], ["Ga", 0.1687, 0.6687, 0.544], ["Ga", 0.3333, 0.0006, 0.5451], ["Ga", 0.1658, 0.1652, 0.5454], ["Ga", 0.3342, 0.5008, 0.5454], ["Ga", 0.5031, 0.8342, 0.5449], ["Ga", 0.5004, 0.3334, 0.5453], ["Ga", 0.6657, 0.6667, 0.5456], ["Ga", 0.8353, 0.0005, 0.5443], ["Ga", 0.6669, 0.1671, 0.5443], ["Ga", 0.8329, 0.5005, 0.545], ["Ga", 0.9985, 0.8335, 0.5458], ["Ga", 0.0006, 0.3333, 0.5434], ["N", 0.0, 0.5, 0.5312], ["N", 0.1667, 0.8333, 0.5312], ["N", 0.0, 0.0, 0.5312], ["N", 0.1667, 0.3333, 0.5312], ["N", 0.3333, 0.6667, 0.5312], ["N", 0.3333, 0.1667, 0.5312], ["N", 0.5, 0.5, 0.5312], ["N", 0.6667, 0.8333, 0.5312], ["N", 0.5, 0.0, 0.5312], ["N", 0.6667, 0.3333, 0.5312], ["N", 0.8333, 0.6667, 0.5312], ["N", 0.8333, 0.1667, 0.5312], ["Ga", 0.0, 0.5, 0.4893], ["Ga", 0.1667, 0.8333, 0.4893], ["Ga", 0.0, 0.0, 0.4893], ["Ga", 0.1667, 0.3333, 0.4893], ["Ga", 0.3333, 0.6667, 0.4893], ["Ga", 0.3333, 0.1667, 0.4893], ["Ga", 0.5, 0.5, 0.4893], ["Ga", 0.6667, 0.8333, 0.4893], ["Ga", 0.5, 0.0, 0.4893], ["Ga", 0.6667, 0.3333, 0.4893], ["Ga", 0.8333, 0.6667, 0.4893], ["Ga", 0.8333, 0.1667, 0.4893], ["N", 0.1667, 0.6667, 0.4756], ["N", 0.3333, 1.0, 0.4756], ["N", 0.1667, 0.1667, 0.4756], ["N", 0.3333, 0.5, 0.4756], ["N", 0.5, 0.8333, 0.4756], ["N", 0.5, 0.3333, 0.4756], ["N", 0.6667, 0.6667, 0.4756], ["N", 0.8333, 1.0, 0.4756], ["N", 0.6667, 0.1667, 0.4756], ["N", 0.8333, 0.5, 0.4756], ["N", 0.0, 0.8333, 0.4756], ["N", 1.0, 0.3333, 0.4756], ["Ga", 0.1667, 0.6667, 0.4337], ["Ga", 0.3333, 1.0, 0.4337], ["Ga", 0.1667, 0.1667, 0.4337], ["Ga", 0.3333, 0.5, 0.4337], ["Ga", 0.5, 0.8333, 0.4337], ["Ga", 0.5, 0.3333, 0.4337], ["Ga", 0.6667, 0.6667, 0.4337], ["Ga", 0.8333, 1.0, 0.4337], ["Ga", 0.6667, 0.1667, 0.4337], ["Ga", 0.8333, 0.5, 0.4337], ["Ga", 0.0, 0.8333, 0.4337], ["Ga", 1.0, 0.3333, 0.4337], ["N", 0.0, 0.5, 0.42], ["N", 0.1667, 0.8333, 0.42], ["N", 0.0, 0.0, 0.42], ["N", 0.1667, 0.3333, 0.42], ["N", 0.3333, 0.6667, 0.42], ["N", 0.3333, 0.1667, 0.42], ["N", 0.5, 0.5, 0.42], ["N", 0.6667, 0.8333, 0.42], ["N", 0.5, 0.0, 0.42], ["N", 0.6667, 0.3333, 0.42], ["N", 0.8333, 0.6667, 0.42], ["N", 0.8333, 0.1667, 0.42], ["Ga", 0.0, 0.5, 0.3781], ["Ga", 0.1667, 0.8333, 0.3781], ["Ga", 0.0, 0.0, 0.3781], ["Ga", 0.1667, 0.3333, 0.3781], ["Ga", 0.3333, 0.6667, 0.3781], ["Ga", 0.3333, 0.1667, 0.3781], ["Ga", 0.5, 0.5, 0.3781], ["Ga", 0.6667, 0.8333, 0.3781], ["Ga", 0.5, 0.0, 0.3781], ["Ga", 0.6667, 0.3333, 0.3781], ["Ga", 0.8333, 0.6667, 0.3781], ["Ga", 0.8333, 0.1667, 0.3781], ["N", 0.1667, 0.6667, 0.3644], ["N", 0.3333, 1.0, 0.3644], ["N", 0.1667, 0.1667, 0.3644], ["N", 0.3333, 0.5, 0.3644], ["N", 0.5, 0.8333, 0.3644], ["N", 0.5, 0.3333, 0.3644], ["N", 0.6667, 0.6667, 0.3644], ["N", 0.8333, 1.0, 0.3644], ["N", 0.6667, 0.1667, 0.3644], ["N", 0.8333, 0.5, 0.3644], ["N", 0.0, 0.8333, 0.3644], ["N", 1.0, 0.3333, 0.3644], ["H", 0.3333, 1.0, 0.3426], ["H", 0.1667, 0.1667, 0.3426], ["H", 0.3333, 0.5, 0.3426], ["H", 0.5, 0.8333, 0.3426], ["H", 0.6667, 0.6667, 0.3426], ["H", 0.6667, 0.1667, 0.3426], ["H", 0.8333, 0.5, 0.3426], ["H", 0.0, 0.8333, 0.3426], ["H", 1.0, 0.3333, 0.3426], ["Ga", 0.9913, 0.5034, 0.0017], ["Ga", 0.1694, 0.8324, 0.998], ["Ga", 0.9966, 0.9982, 0.001], ["Ga", 0.1593, 0.3302, 0.9988], ["Ga", 0.328, 0.6618, 0.9997], ["Ga", 0.3255, 0.162, 0.9991], ["Ga", 0.4964, 0.4931, 0.9998], ["Ga", 0.6715, 0.8289, 0.0004], ["Ga", 0.5031, 0.0011, 0.0055], ["Ga", 0.656, 0.3265, 0.0015], ["Ga", 0.8267, 0.6628, 0.0008], ["Ga", 0.8227, 0.159, 0.9988], ["N", 0.165, 0.6662, 0.0141], ["N", 0.3336, 0.9992, 0.0133], ["N", 0.1637, 0.1681, 0.0139], ["N", 0.3285, 0.4954, 0.013], ["N", 0.5001, 0.8302, 0.0121], ["N", 0.4885, 0.3261, 0.0147], ["N", 0.6595, 0.6585, 0.0151], ["N", 0.8317, 0.9997, 0.0145], ["N", 0.6648, 0.1662, 0.016], ["N", 0.8227, 0.4943, 0.0149], ["N", 0.0023, 0.832, 0.0132], ["N", 0.9925, 0.3321, 0.0115], ["Ga", 0.1668, 0.6673, 0.0555], ["Ga", 0.3321, 0.0002, 0.0557], ["Ga", 0.1668, 0.1676, 0.0553], ["Ga", 0.3329, 0.4987, 0.0549], ["Ga", 0.5003, 0.8316, 0.0555], ["Ga", 0.498, 0.3326, 0.0556], ["Ga", 0.6656, 0.6649, 0.0559], ["Ga", 0.8335, 0.0004, 0.0556], ["Ga", 0.6679, 0.168, 0.0568], ["Ga", 0.8316, 0.4995, 0.056], ["Ga", 0.0008, 0.8332, 0.055], ["Ga", 0.9991, 0.3328, 0.0546], ["N", 0.0, 0.5, 0.0693], ["N", 0.1667, 0.8333, 0.0693], ["N", 0.0, 0.0, 0.0693], ["N", 0.1667, 0.3333, 0.0693], ["N", 0.3333, 0.6667, 0.0693], ["N", 0.3333, 0.1667, 0.0693], ["N", 0.5, 0.5, 0.0693], ["N", 0.6667, 0.8333, 0.0693], ["N", 0.5, 0.0, 0.0693], ["N", 0.6667, 0.3333, 0.0693], ["N", 0.8333, 0.6667, 0.0693], ["N", 0.8333, 0.1667, 0.0693], ["Ga", 0.0, 0.5, 0.1112], ["Ga", 0.1667, 0.8333, 0.1112], ["Ga", 0.0, 0.0, 0.1112], ["Ga", 0.1667, 0.3333, 0.1112], ["Ga", 0.3333, 0.6667, 0.1112], ["Ga", 0.3333, 0.1667, 0.1112], ["Ga", 0.5, 0.5, 0.1112], ["Ga", 0.6667, 0.8333, 0.1112], ["Ga", 0.5, 0.0, 0.1112], ["Ga", 0.6667, 0.3333, 0.1112], ["Ga", 0.8333, 0.6667, 0.1112], ["Ga", 0.8333, 0.1667, 0.1112], ["N", 0.1667, 0.6667, 0.1249], ["N", 0.3333, 1.0, 0.1249], ["N", 0.1667, 0.1667, 0.1249], ["N", 0.3333, 0.5, 0.1249], ["N", 0.5, 0.8333, 0.1249], ["N", 0.5, 0.3333, 0.1249], ["N", 0.6667, 0.6667, 0.1249], ["N", 0.8333, 1.0, 0.1249], ["N", 0.6667, 0.1667, 0.1249], ["N", 0.8333, 0.5, 0.1249], ["N", 0.0, 0.8333, 0.1249], ["N", 1.0, 0.3333, 0.1249], ["Ga", 0.1667, 0.6667, 0.1667], ["Ga", 0.3333, 1.0, 0.1667], ["Ga", 0.1667, 0.1667, 0.1667], ["Ga", 0.3333, 0.5, 0.1667], ["Ga", 0.5, 0.8333, 0.1667], ["Ga", 0.5, 0.3333, 0.1667], ["Ga", 0.6667, 0.6667, 0.1667], ["Ga", 0.8333, 1.0, 0.1667], ["Ga", 0.6667, 0.1667, 0.1667], ["Ga", 0.8333, 0.5, 0.1667], ["Ga", 0.0, 0.8333, 0.1667], ["Ga", 1.0, 0.3333, 0.1667], ["N", 0.0, 0.5, 0.1804], ["N", 0.1667, 0.8333, 0.1804], ["N", 0.0, 0.0, 0.1804], ["N", 0.1667, 0.3333, 0.1804], ["N", 0.3333, 0.6667, 0.1804], ["N", 0.3333, 0.1667, 0.1804], ["N", 0.5, 0.5, 0.1804], ["N", 0.6667, 0.8333, 0.1804], ["N", 0.5, 0.0, 0.1804], ["N", 0.6667, 0.3333, 0.1804], ["N", 0.8333, 0.6667, 0.1804], ["N", 0.8333, 0.1667, 0.1804], ["Ga", 0.0, 0.5, 0.2223], ["Ga", 0.1667, 0.8333, 0.2223], ["Ga", 0.0, 0.0, 0.2223], ["Ga", 0.1667, 0.3333, 0.2223], ["Ga", 0.3333, 0.6667, 0.2223], ["Ga", 0.3333, 0.1667, 0.2223], ["Ga", 0.5, 0.5, 0.2223], ["Ga", 0.6667, 0.8333, 0.2223], ["Ga", 0.5, 0.0, 0.2223], ["Ga", 0.6667, 0.3333, 0.2223], ["Ga", 0.8333, 0.6667, 0.2223], ["Ga", 0.8333, 0.1667, 0.2223], ["N", 0.1667, 0.6667, 0.236], ["N", 0.3333, 1.0, 0.236], ["N", 0.1667, 0.1667, 0.236], ["N", 0.3333, 0.5, 0.236], ["N", 0.5, 0.8333, 0.236], ["N", 0.5, 0.3333, 0.236], ["N", 0.6667, 0.6667, 0.236], ["N", 0.8333, 1.0, 0.236], ["N", 0.6667, 0.1667, 0.236], ["N", 0.8333, 0.5, 0.236], ["N", 0.0, 0.8333, 0.236], ["N", 1.0, 0.3333, 0.236], ["H", 0.3333, 1.0, 0.2579], ["H", 0.1667, 0.1667, 0.2579], ["H", 0.3333, 0.5, 0.2579], ["H", 0.5, 0.8333, 0.2579], ["H", 0.6667, 0.6667, 0.2579], ["H", 0.6667, 0.1667, 0.2579], ["H", 0.8333, 0.5, 0.2579], ["H", 0.0, 0.8333, 0.2579], ["H", 1.0, 0.3333, 0.2579], ["O", 0.4308, 0.4674, 0.7021], ["O", 0.5148, 0.9912, 0.921], ["N", 0.6255, 0.9937, 0.8385], ["O", 0.1375, 0.4624, 0.9217], ["B", 0.9236, 0.6316, 0.9483], ["O", 0.1554, 0.3248, 0.6377], ["O", 0.2583, 0.0992, 0.961], ["N", 0.8298, 0.6704, 0.9608], ["N", 0.4963, 0.4812, 0.6441], ["O", 0.0028, 0.9701, 0.8268], ["O", 0.3122, 0.7889, 0.9091], ["Hf", 0.3067, 0.3207, 0.7769], ["B", 0.9827, 0.8945, 0.8036], ["O", 0.4685, 0.3452, 0.8604], ["B", 0.5102, 0.9089, 0.817], ["N", 0.0196, 0.3663, 0.7403], ["B", 0.4529, 0.8736, 0.9034], ["Hf", 0.4204, 0.6746, 0.7693], ["O", 0.9318, 0.5484, 0.7716], ["B", 0.1369, 0.2334, 0.8421], ["O", 0.8, 0.6499, 0.7263], ["B", 0.4389, 0.1744, 0.751], ["N", 0.7837, 0.9625, 0.6868], ["O", 0.4085, 0.9432, 0.8119], ["B", 0.6465, 0.6705, 0.9114], ["O", 0.4275, 0.1185, 0.6866], ["O", 0.6865, 0.5634, 0.7739], ["O", 0.0458, 0.5124, 0.6351], ["O", 0.5217, 0.6616, 0.9154], ["N", 0.8006, 0.2646, 0.8323], ["N", 0.6871, 0.3202, 0.6415], ["O", 0.7615, 0.6202, 0.6413], ["O", 0.5125, 0.9912, 0.6374], ["O", 0.1318, 0.0944, 0.9196], ["O", 0.9906, 0.6908, 0.8581], ["O", 0.7129, 0.8142, 0.964], ["N", 0.1633, 0.0443, 0.7095], ["B", 0.0762, 0.3315, 0.9346], ["Hf", 0.7358, 0.1561, 0.9228], ["Hf", 0.3603, 0.506, 0.9349], ["N", 0.2134, 0.2546, 0.8178], ["Hf", 0.8774, 0.3658, 0.6575], ["O", 0.2744, 0.1102, 0.7909], ["O", 0.8833, 0.8526, 0.7836], ["B", 0.1323, 0.0781, 0.9486], ["N", 0.2508, 0.4714, 0.7623], ["O", 0.4693, 0.52, 0.7892], ["O", 0.155, 0.2311, 0.6887], ["Hf", 0.0843, 0.5134, 0.777], ["Hf", 0.3187, 0.9939, 0.9257], ["O", 0.8696, 0.2003, 0.6357], ["O", 0.1545, 0.3283, 0.9581], ["O", 0.9844, 0.5601, 0.9641], ["O", 0.4211, 0.7837, 0.7318], ["Hf", 0.5302, 0.3, 0.6645], ["Hf", 0.159, 0.652, 0.9347], ["B", 0.5509, 0.4418, 0.8439], ["B", 0.4709, 0.8693, 0.6508], ["B", 0.6027, 0.543, 0.7975], ["B", 0.1451, 0.3569, 0.7452], ["Hf", 0.4426, 0.9673, 0.7116], ["N", 0.6579, 0.701, 0.6752], ["O", 0.2589, 0.8468, 0.6891], ["O", 0.0768, 0.8352, 0.8019], ["B", 0.9327, 0.352, 0.8243], ["N", 0.4343, 0.1889, 0.9127], ["N", 0.9859, 0.6656, 0.9206], ["O", 0.6557, 0.5498, 0.9025], ["B", 0.9606, 0.3127, 0.7152], ["O", 0.2748, 0.5723, 0.682], ["N", 0.7557, 0.0438, 0.887], ["O", 0.733, 0.3276, 0.9146], ["N", 0.5255, 0.8659, 0.6785], ["B", 0.6297, 0.6007, 0.6524], ["B", 0.2508, 0.1445, 0.8179], ["B", 0.637, 0.9634, 0.8693], ["O", 0.6588, 0.4411, 0.6948], ["O", 0.2752, 0.0919, 0.8419], ["Hf", 0.1002, 0.8912, 0.8524], ["O", 0.2484, 0.7158, 0.7769], ["Hf", 0.8381, 0.644, 0.6851], ["O", 0.2202, 0.8366, 0.9595], ["O", 0.3042, 0.6322, 0.961], ["N", 0.6381, 0.536, 0.8259], ["O", 0.9628, 0.5599, 0.6806], ["Hf", 0.2913, 0.4078, 0.6684], ["O", 0.0112, 0.8241, 0.693], ["N", 0.4081, 0.0408, 0.7499], ["O", 0.3447, 0.1753, 0.6409], ["O", 0.1539, 0.8235, 0.64], ["O", 0.7505, 0.1226, 0.9631], ["N", 0.0602, 0.432, 0.8154], ["Hf", 0.2695, 0.9108, 0.782], ["Hf", 0.8684, 0.6804, 0.8904], ["Hf", 0.476, 0.6817, 0.7018], ["N", 0.4664, 0.3061, 0.7521], ["Hf", 0.5888, 0.4975, 0.7321], ["O", 0.5979, 0.2824, 0.9653], ["B", 0.0844, 0.9024, 0.7178], ["O", 0.9585, 0.2196, 0.9238], ["N", 0.0919, 0.1882, 0.8682], ["B", 0.6652, 0.9784, 0.6912], ["Hf", 0.3001, 0.2019, 0.8844], ["O", 0.0634, 0.0278, 0.644], ["N", 0.1682, 0.2413, 0.7411], ["O", 0.0834, 0.8401, 0.743], ["O", 0.0091, 0.0209, 0.9624], ["B", 0.74, 0.8492, 0.6651], ["B", 0.7816, 0.7637, 0.9484], ["Hf", 0.1693, 0.6752, 0.6646], ["Hf", 0.8969, 0.6988, 0.7644], ["N", 0.9245, 0.2687, 0.6887], ["B", 0.7184, 0.1317, 0.8344], ["O", 0.4815, 0.4651, 0.9602], ["O", 0.5557, 0.6614, 0.7394], ["Hf", 0.5834, 0.363, 0.9293], ["O", 0.2253, 0.966, 0.8885], ["N", 0.7857, 0.7869, 0.9175], ["O", 0.5143, 0.8071, 0.8016], ["O", 0.3582, 0.7411, 0.6386], ["N", 0.7836, 0.8998, 0.6371], ["O", 0.6507, 0.0693, 0.7085], ["B", 0.1623, 0.1698, 0.7156], ["O", 0.3361, 0.3698, 0.9071], ["Hf", 0.9402, 0.0467, 0.8963], ["Hf", 0.2141, 0.0026, 0.668], ["Hf", 0.9475, 0.1114, 0.6624], ["O", 0.9557, 0.8879, 0.8782], ["O", 0.5098, 0.8566, 0.8794]]}, "definitions": "The barrier for holes is the channel's valence edge less the insulator's, and that for electrons is the insulator's conduction edge less the channel's. By our own rule, the glass's valence edge passes over one filled level for every 20 anions, which in oxides usually puts it 0.2 to 0.7 eV under the highest, and with nitrogen can put it further. Its conduction edge passes over up to as many empty levels that are spread over fewer than ten atoms.", "run_times": ["r²SCAN and HSE06 on the channel's crystal (4 atoms): 11 s on 16 vCPUs (Intel Xeon).", "melt, quench and vibrations of the glass with PET-MAD, 6 runs (116 atoms): 1,076 to 1,955 s each on 4 vCPUs (Intel Xeon).", "r²SCAN relaxation of the glass in the DFT code, 6 runs (116 atoms): 226 to 968 s each on 16 vCPUs (AMD EPYC, Intel Xeon).", "levels of the glass in the DFT code, once with HSE06 and twice with dielectric-dependent PBE0, 6 runs (116 atoms): 600 to 938 s each on 16 vCPUs (Intel Xeon).", "melt and quench of the insulator on the channel with PET-MAD, 10 runs (297 atoms): 911 to 1,652 s each on 16 vCPUs (Intel Xeon).", "r²SCAN relaxation of the stack in the DFT code, 10 runs (387 atoms): 538 to 1,316 s each on 16 vCPUs (AMD EPYC, Intel Xeon)."]}